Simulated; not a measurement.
{"formula": "Cu2CrS4", "space_group": "P-42m", "property": "surface energy and band edges", "of": {"face": "(0 0 1)", "termination": "2 S, with Cu2Cr at 1.28 Å beneath it as cut"}, "method": {"name": "r²SCAN+rVV10 on a slab, with HSE06 for the band edges that are marked so", "program": "dft", "known_error": "In our tests on ten faces, ionisation energies were on average 0.4 eV off in HSE06 and 0.8 in r²SCAN, and up to 1.1 and 1.7 too low (MgO), and seven faces' affinities 0.3 and 0.4 eV off on average, and up to 0.9 and 1.2; the surface energy is untested."}, "notes": ["Layers, chains or molecules can stay where the learned potential left them, with forces under the limit, so the outer atoms' moves are unsure.", "The cut breaks no bond between nearest neighbours.", "The slab is bare and stoichiometric. A learned potential (PET-OMat) chose its cut and starting positions, from which r²SCAN+rVV10 relaxed it, with its middle held. A reconstruction may have been missed.", "The remaining notes are on the crystal's structure and ground state.", "r²SCAN+rVV10 puts Cu's and Ag's filled d levels too high, so such a compound's gap is typically 0.6 to 1.1 eV too narrow, and can close."], "structure": {"cell": {"a": 5.207, "c": 5.124}, "sites": [["Cu", "2e", 0.5, 0, 0], ["Cr", "1a", 0, 0, 0], ["S", "4n", 0.2301, 0.2301, 0.2503]], "relaxed_in": "r²SCAN+rVV10", "starting_structure": "a calculated one, made by putting other elements into a structure from the Materials Project or the Crystallography Open Database and relaxing it with the learned potential PET-OMat", "slab": {"atoms": 28, "thickness_A": 20.5, "surface_cell": {"a": 5.21, "b": 5.21, "gamma": 90.0}}}, "values": {"surface_energy_J_per_m2": 0.17, "cleavage_energy_meV_per_A2": 21.6, "ionisation_energy_eV": 5.6, "electron_affinity_eV": 5.23, "ionisation_energy_hse06_eV": 5.98, "electron_affinity_hse06_eV": 4.85, "gap_at_face_eV": 0.38, "tensile_surface_stress_averaged_over_directions_N_per_m": 0.0, "outer_atoms_move_out_from_slab_middle_A": {"S": 0.01}}, "ground_state": {"method": "r²SCAN+rVV10", "program": "dft", "energy_above_hull_meV_per_atom": 153, "magnetic_order": "none"}, "notes_on_the_results": {"notes": ["The remaining notes are on the crystal's structure and ground state.", "Another structure of this formula, one built by analogy with a form of Cu₂WS₄, in space group I-42m, lies 7 meV per atom below the crystal."]}, "run_times": {"this_property": ["The learned potential PET-OMat, first guess at the structure, which DFT may not use (7 atoms): 12 s on 4 vCPUs (Intel Xeon).", "The learned potential PET-OMat, screening and relaxations of candidate slabs (at most 128 atoms, 12 faces): 3.0 min on 16 vCPUs (AMD EPYC).", "r²SCAN+rVV10 relaxation in a fixed cell (21 atoms, 25 k-points, cell with vacuum, 4 steps): 49 s on 4 vCPUs (Intel Xeon Platinum 8375C).", "r²SCAN+rVV10 single point, 2 runs: 13 s (7 atoms, 252 k-points) and 42 s (21 atoms, 36 k-points, cell with vacuum) on 4 vCPUs (Intel Xeon).", "r²SCAN+rVV10 relaxation in a fixed cell (28 atoms, 25 k-points, cell with vacuum, 2 steps): 22 s on 16 vCPUs (Intel Xeon).", "r²SCAN+rVV10 single point (28 atoms, 36 k-points, cell with vacuum): 19 s on 16 vCPUs (Intel Xeon).", "r²SCAN+rVV10 single point (21 atoms, 16 k-points, cell with vacuum): 24 s on 4 vCPUs (Intel Xeon).", "r²SCAN+rVV10 single point with band energies (28 atoms, 36 k-points, bands at 17 k-points, cell with vacuum): 20 s on 16 vCPUs (Intel Xeon).", "r²SCAN+rVV10 single point with band energies, 2 runs (7 atoms, bands at 1 k-point): 10 s (128 k-points) and 13 s (108 k-points) on 4 vCPUs (Intel Xeon).", "HSE06 single point with band energies (7 atoms, 108 k-points, bands at 3 k-points): 21 s on 16 vCPUs (Intel Xeon 6975P-C).", "HSE06 single point (21 atoms, 16 k-points, cell with vacuum): 60 s on 16 vCPUs (Intel Xeon).", "Together these used 97 vCPU-minutes."]}}